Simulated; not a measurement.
{"formula": "LaCuZn2", "space_group": "Cmcm", "property": "surface energy and work function", "of": {"face": "(0 2 1)", "termination": "La, with Zn at 0.69 Å beneath it as cut"}, "method": {"name": "r²SCAN on a slab", "program": "dft", "known_error": "In our r²SCAN tests, work functions were 0.2 eV too low on average and up to 0.7 (37 faces of 16 crystals), and five elements' mean surface energies within 21% of measurement; compounds' are untested."}, "notes": ["The surface stress is rough: in our test on one face of a metal, it went from 0.8 to 1.9 N/m with the mesh and the thickness.", "The cut breaks 21.2 La–Zn (3.08 to 3.18 Å), 10.6 La–Cu (3.02 Å), 7.9 Zn–Zn (2.92 to 3.16 Å), 5.3 Cu–Zn (2.59 Å) and 2.6 La–La (3.80 Å) bonds per nm², for the two new faces together.", "The slab is bare and stoichiometric. A learned potential (PET-OMat) chose its cut and starting positions, from which r²SCAN relaxed it. A reconstruction may have been missed, and no other thickness was tried."], "values": {"surface_energy_J_per_m2": 1.17, "work_function_eV": 2.94, "tensile_surface_stress_averaged_over_directions_N_per_m": 2.0, "outer_atoms_move_out_from_slab_middle_A": {"La": -0.07}}, "structure": {"cell": {"a": 4.403, "b": 9.796, "c": 7.039}, "sites": [["La", "4c", 0, 0.0733, 0.25], ["Cu", "4c", 0, 0.784, 0.25], ["Zn", "8f", 0, 0.3573, 0.0608]], "relaxed_in": "r²SCAN", "starting_structure": "a calculated one from the Alexandria database", "slab": {"atoms": 24, "thickness_A": 12.1, "surface_cell": {"a": 4.4, "b": 8.85, "gamma": 75.6}}}, "ground_state": {"method": "r²SCAN", "program": "dft", "energy_above_hull_meV_per_atom": 21, "magnetic_order": "none"}, "run_times": {"this_property": ["The learned potential PET-OMat, first guess at the structure, which DFT may not use (8 atoms): 13 s on 4 vCPUs (AMD EPYC).", "The learned potential PET-OMat, screening and relaxations of candidate slabs, 3 runs (at most 112 atoms): from 32 s (1 face) to 3.3 min (13 faces) on 16 vCPUs, summing to 4.5 min.", "r²SCAN relaxation in a fixed cell, 5 runs (cell with vacuum): from 20 s (16 atoms, 81 k-points, 5 steps) to 63 s (32 atoms, 36 k-points, 5 steps) on 16 vCPUs, summing to 3.6 min.", "r²SCAN single point, 9 runs: from 12 s (8 atoms, 1,690 k-points) to 63 s (32 atoms, 78 k-points, cell with vacuum) on 16 vCPUs, summing to 4.7 min.", "Together these used 3.4 vCPU-hours.", "These runs were for 5 cuts of its faces together."]}}